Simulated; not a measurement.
{"formula": "ZrRuP", "space_group": "P-62m", "property": "barrier to an atom's migration", "of": {"atom": "P", "mechanism": "vacancy", "path": "the easiest"}, "method": {"name": "a search for hops in the learned potential PET-MAD, which gave no path to be calculated in r²SCAN", "program": "UPET 0.3.1 and ASE 3.30", "known_error": "Nonmetals' vacancies in metals weren't tested against measurements, but plain r²SCAN missed 15 measured barriers of other vacancies by 0.12 eV on average."}, "notes": ["Every barrier, place, length and energy here, but the perfect crystal's, comes from structures that the learned potential relaxed and DFT didn't.", "Within one search, any second potential only recalculates the energies, with no atom moved, and its figures aren't given here.", "The remaining notes are on the crystal's structure and ground state.", "A real form can lie above another if it is made at high pressure or temperature. DFT can also misrank two forms, as r²SCAN puts rutile above anatase, and hcp Co above bcc."], "caution": "The crystal's structure or ground state is in some doubt; see the notes after the results.", "values": {"barrier_eV": null}, "structure": {"cell": {"a": 6.443, "c": 3.811}, "sites": [["Zr", "3f", 0.4165, 0, 0], ["Ru", "3g", 0.7552, 0, 0.5], ["P", "1a", 0, 0, 0], ["P", "2d", "1/3", "2/3", 0.5]], "relaxed_in": "r²SCAN", "starting_structure": "a calculated one from the Materials Project"}, "ground_state": {"method": "r²SCAN", "program": "dft", "energy_above_hull_meV_per_atom": 17, "magnetic_order": "none"}, "notes_on_the_results": {"notes": ["No barrier is given, since the search in the learned potential found no path through the crystal among the hops of up to 6.3 Å that it screened. It dropped 5 of those, for lying over about 5 eV halfway or for sliding to another resting place. Longer hops weren't tried.", "The search ran in the learned potential PET-MAD, in a supercell of 54 atoms that repeats every 10.0 Å, with the crystal's lattice held. The vacancy's forms were then relaxed again in a cell of 324 atoms (16.6 Å), whose energies are given.", "The vacancy is lowest at P1. It is 1.79 eV higher at P2.", "The remaining notes are on the crystal's structure and ground state.", "The crystal lies 17 meV per atom above another structure of this formula, one from the Materials Project in space group Pnma."]}, "run_times": {"this_property": ["The learned potential PET-MAD, relaxations and nudged elastic bands for a vacancy's hops, then single points of the smaller cell in PET-OMat (53 atoms, minima and saddles relaxed again with 323 atoms): 2.6 min on 16 vCPUs (AMD EPYC)."]}}